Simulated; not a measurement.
{"formula": "PuSeI", "space_group": "Pmmn", "property": "effective masses", "method": {"name": "r²SCAN+rVV10 without spin–orbit coupling or phonons, as the bare bands' conductivity masses, averaged over each edge's carriers at 300 K", "program": "The DFT code and BoltzTraP2 26.3.1"}, "notes": ["The layers lie in the ab plane.", "A carrier's mass is the harmonic mean over directions.", "The distance to the next band is the least at one k-point, among the states within 0.1 eV of the edge.", "The masses are averaged over magnetic domains.", "The moments are held in their order, which a real crystal may have lost at 300 K. Another order, even of nearly the same energy, can halve or double a heavy mass.", "Values are capped at 50 mₑ. A heavier mass is only rough, and the interpolation's noise can make it far too light.", "The magnetic cell is 4 times as large as the crystal's primitive cell. That folds the bands, so the next band can be the same one, brought from another wavevector.", "In reality an actinide's 5f bands are much changed by spin–orbit coupling and by correlation, which are left out, so the figures for any edge that is made of them are only a rough guide.", "The remaining notes are on the crystal's structure and ground state.", "A partly filled 5f shell has several states in r²SCAN, and a calculation can end in one that is up to 0.1 eV per atom above the lowest, with another gap and another ranking of the magnetic orders.", "r²SCAN puts the filled 5f levels of plutonium too high and the empty ones too low, so the real gap may be much wider than r²SCAN's.", "With spin–orbit coupling a gap in r²SCAN+rVV10 is usually too narrow, so it needn't be nearer the real one than the gap without.", "r²SCAN+rVV10 can choose the wrong magnetic order, or give one to a crystal that really has none."], "caution": "Some of these results are doubtful; see the notes after them.", "structure": {"origin_choice": 2, "cell": {"a": 4.438, "b": 5.724, "c": 8.76}, "sites": [["Pu", "2a", 0.25, 0.25, 0.1337], ["Se", "2b", 0.25, 0.75, 0.085], ["I", "2b", 0.25, 0.75, 0.6187]], "relaxed_in": "r²SCAN+rVV10", "starting_structure": "a calculated one, made by putting other elements into a structure from the Materials Project or the Crystallography Open Database and relaxing it with the learned potential PET-OMat"}, "values": {"electron_mass_mₑ": 15, "electron_masses_by_direction_mₑ": {"along b": 5.6, "along a": "over 50", "along c": "over 50"}, "electron_mass_within_layers_mₑ": 11, "electron_density_of_states_mass_mₑ": 8.7, "effective_density_of_conduction_states_at_300_K_per_cm3": 6.4e+20, "distance_to_the_next_conduction_band_of_its_spin_eV": 0.0, "hole_mass_mₑ": 6.8, "hole_masses_by_direction_mₑ": {"along b": 2.4, "along a": 39, "along c": "over 50"}, "hole_mass_within_layers_mₑ": 4.6, "hole_density_of_states_mass_mₑ": 4.8, "effective_density_of_valence_states_at_300_K_per_cm3": 2.6e+20, "distance_to_the_next_valence_band_of_its_spin_eV": 0.01}, "ground_state": {"method": "r²SCAN+rVV10", "program": "dft", "energy_above_hull_meV_per_atom": 41, "magnetic_order": "antiferromagnetic"}, "notes_on_the_results": {"notes": ["Electrons: 5.56 mₑ along b, 120 along a and 120 along c, with a harmonic mean of 15.3. Within the layers the mass runs from 5.56 mₑ along b to 120 along a, with a harmonic mean of 10.6, or 10.0 with the heavier counted as 50. Their density-of-states mass, with all bands and valleys, is 8.66 mₑ. At the edge's own wavevector, the next band of its spin lies 0.04 eV higher. Among the states within 0.1 eV of the edge, that vertical distance falls to zero.", "Holes: 2.44 mₑ along b, 39.1 along a and 110 along c, with a harmonic mean of 6.76. Within the layers the mass runs from 2.44 mₑ along b to 39.1 along a, with a harmonic mean of 4.60. Their density-of-states mass, with all bands and valleys, is 4.80 mₑ. At the edge's own wavevector, the next band of its spin lies 0.08 eV lower. Among the states within 0.1 eV of the edge, that vertical distance falls to about 0.01 eV.", "The gap of these bands, 0.67 eV, is well under HSE06's, 2.11, so their edges may be other states than the real ones, or have other shapes.", "The remaining notes are on the crystal's structure and ground state.", "The ground state's moments on plutonium are the spins alone, without the orbital moments that spin–orbit coupling brings. The real moments on plutonium, and their order, may be quite different, or they may vanish.", "In its magnetic order, a distortion shifts atoms by up to 0.01 Å, which is averaged out in the structure that is given.", "The ground state's band edges weren't searched for again with spin–orbit coupling, so its gap with that may be too wide."], "on_the_method": {"known_error": "We have no test on magnets or on bands as narrow as its electrons' and holes', whose masses depend strongly on the functional, and whose real carriers often hop as small polarons."}}, "run_times": {"this_property": ["r²SCAN+rVV10 single point with band energies, 7 runs (24 atoms, 64 k-points, spin-polarised): from 9.5 min to 25 min (both of those: bands at 160 k-points) on 32 vCPUs, summing to 2.2 h.", "BoltzTraP2, band interpolation and Boltzmann transport (24 atoms, 38 bands, 212 irreducible k-points): 5 s on 4 vCPUs (AMD EPYC).", "Together these used 71 vCPU-hours."]}}